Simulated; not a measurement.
{"property": "capture of carriers at a defect's level", "host": "rutile GeO₂", "formula": "GeO2", "space_group": "P4_2/mnm", "defect": "Zn on a site of Ge", "symbol": "Zn_Ge", "level": "(0/-1)", "method": "Every value is calculated by DFT, and not measured, in our plane-wave PAW DFT code. Each is under its method's name: the screened hybrid HSE06; DD-r²SCAN, which is r²SCAN with a share of 1/ε∞ = 0.249 of unscreened exact exchange; the middle-range hybrid HISS; or plain r²SCAN, whose gap is too narrow. The cell has 144 sites, on r²SCAN's lattice, with one mean-value k-point and smooth cutoffs centred on 510 eV (HSE06 and HISS) and 540 eV (DD-r²SCAN and r²SCAN). Each charge's start came from a search of many sites, shapes and spins in r²SCAN and HSE06. HSE06 relaxed those starts. To find two states that a downhill path joins, one charge's structure is then given the other charge and relaxed. Each method relaxed both states at those spins, and followed each along the line through the minima, with closed shells kept unpolarised. Lower electronic states were searched for at both minima's structures, and not at the other points. The points take a looser SCF tolerance than the default, which moved a test's energy by under 0.2 meV. Where the carrier leaves its orbital on the defect, the difference of the two curves is extended as a straight line. Levels have Kumagai and Oba's correction (Phys. Rev. B 89, 195205), and count from that method's own band edges. The ions beyond the cell are added, as a second vibration that a point charge displaces, to the relaxation energies, Huang–Rhys factors, light, barriers and cross-sections. Cross-sections follow Alkauskas, Yan and Van de Walle (Phys. Rev. B 90, 075202), on each method's anharmonic curves. All take HSE06's electron–phonon coupling with the bands within 26 meV of the edge, uncorrected for the cell's charge, and a point charge's Sommerfeld factor at HSE06's harmonic mean mass. That analysis is by our own code. There is no spin–orbit coupling, dispersion term, vibrational entropy or narrowing of the gap by vibrations.", "lab_check": {"result": "This kind missed most of the marks that were set before it was compared with measurements. Only its levels passed. The figures are HSE06's, mostly for Si, Ge and GaN, and no gate oxide or silicon nitride was checked.", "levels": "Passed in HSE06 and DD-r²SCAN, and missed in the other two. 55 of 57 were found, and missed by 0.13 eV on average (10% of the gap), and by up to 0.67. DD-r²SCAN's missed by 0.13, HISS's by 0.18 and r²SCAN's by 0.28. Differences within a host missed by 0.14 eV, which is 90% of their mean size, though those over 0.2 eV had the right sign in 93% of pairs. The only three in oxides (Ga₂O₃ and ZnO) were all about 0.4 eV too shallow (34 to 71% of their depth). HSE06's gaps of GaN and AlN are 8% too narrow, and the other hybrids' 5 to 16% too wide. Oxides' gaps may be further off.", "relaxation_energies": "Missed. 20 were too large by 0.17 eV on average (53% of the measured mean), as an offset and not a factor, and the other hybrids' were larger still. In GaN about 0.07 eV of that comes from how the measured ones are defined. Changes within a host were good to 28%, and those over 0.1 eV had the right sign in 96% of pairs. Ten phonon energies were 37% too low, largely as they leave out the ions beyond the cell.", "light": "Missed. All 16 energies were too low, by 0.45 eV on average (17%; DD-r²SCAN's missed by 12% and HISS's by 11%) and by up to 1.3 in ZnO, though changes over 0.2 eV within a host all had the right sign. Ten widths in GaN were within 11% on average, but their order was unreliable.", "cross_sections": "Missed badly. 30 of 44 got a value. The 16 that release under three times their relaxation energy were off by a median factor of 10, and by up to 10⁵. The other 14 were off by a median factor of about 6,000, and by up to 10¹⁰ or more, nearly all too low, as were all 7 at attractive centres.", "barriers": "Missed. The cross-sections' own had a value for only 11, which missed by 0.02 eV on average, or as much as their size. Of the 16 classical barriers on the curves, 8 were under 0.1 eV, and the rest were 0.12 to 2.3 eV. So a high barrier or a small cross-section here doesn't show that the real capture is slow."}, "known_error": "A random sample, of 69 levels of 25 defects, was repeated in HSE06 in a cell about twice as large, at one k-point. In gaps over 2 eV the levels moved by 0.3% of the gap on average, the relaxation energies by 1.5% of their mean and the barriers by 5% of theirs. In narrower gaps those were 1.3%, 7% and 27%, the last mostly in a few cases. Cross-sections typically moved under twofold, but at worst by over 10⁵ (in Ge). By the later, fuller set of those repeats, about one in nine distances between the minima, and one in seven Huang–Rhys factors, moved by 10% or more. Searching 26 crossings in all coordinates changed their barriers by about 20% of their mean, and lowered 5 by over 0.1 eV. In a small cell, VASP's HSE06 repeated 172 sums of the two relaxation energies to 0.3% of their mean in the wider gaps, and to 0.5% in the narrower. In one more it ended in another electronic state, and was 55% higher. A barrier that rests on an extended curve is rough. Searching 47 defects again, with three times the random moves, found a state that was over 0.1 eV lower at 5 of their 154 stable charges (3%), all in oxides.", "definitions": "Q is the mass-weighted distance along the straight line from the higher charge's minimum (x = 0) to the lower's (x = 1). A charge's relaxation energy is its energy at the other's structure above its own minimum. Its phonon energy is from the cell's curvature along Q about that minimum, and its Huang–Rhys factor counts the phonons in its relaxation. A barrier on the curves is the least classical energy at which the two states meet, with the carrier at its band's edge. Tunnelling or a crossing off the line can make a real activation energy far lower, and a repulsive centre's field adds to it. Marcus's is (released − λ)²/4λ, for the mean relaxation energy λ, where the two are within twofold. A capture is inverted if it releases more than the final charge's relaxation energy. Light's energies are vertical ones, between the level and that band's edge. They're given where they lie in the gap and both charges keep the carrier on the defect, and don't show that it glows. A width is at half height, for a Gaussian. It takes one vibration along the line for all those in the cell, and so is narrower than they would give wherever soft and stiff ones both take part. A cross-section is for direct capture by many phonons alone, into one final structure, and is the coefficient over √(3kT/m), with the density-of-states mass. It leaves out capture through excited or hydrogen-like states, other vibrations, Auger capture and light, so a real one can be far larger. The carrier is taken to be in its band, though many oxides trap holes by themselves. A host's atom between the sites, with an empty site beside it, has sometimes just swung aside by about 1 Å, with its bonds whole. A small v is a vacancy.", "notes_with_values_in_HSE06_unless_they_name_another_method": ["Some of these results are doubtful; see the notes after them."], "band_gap_eV": {"HSE06": 3.77, "DD-r²SCAN": 5.0, "HISS": 5.04, "r²SCAN": 2.5}, "level_above_valence_band_eV": {"HSE06": 0.34, "DD-r²SCAN": 1.41, "HISS": 1.5}, "distance_between_the_minima_u½Å": {"HSE06": 2.09, "DD-r²SCAN": 3.32, "HISS": 3.46}, "longest_move_of_an_atom_Å": {"HSE06": 0.15, "DD-r²SCAN": 0.22, "HISS": 0.23}, "part_of_each_relaxation_energy_from_ions_beyond_the_cell_eV": 0.32, "states": [{"charge": 0, "net_spin_μB": 2, "structure_in_HSE06": "One Zn lies on a 6-fold site of Ge, with 6 O at 1.94 to 2.09 Å.", "relaxation_is_a_rough_one_from_an_extended_curve_in": "HSE06 and DD-r²SCAN", "relaxation_energy_eV": {"HSE06": 0.87, "DD-r²SCAN": 1.86, "HISS": 1.64}, "phonon_energy_meV": {"HSE06": 36, "DD-r²SCAN": 35, "HISS": 35}, "Huang_Rhys_factor": {"HSE06": 19.0, "DD-r²SCAN": 48.0, "HISS": 42.0}}, {"charge": -1, "net_spin_μB": 1, "structure_in_HSE06": "One Zn lies on a 6-fold site of Ge, with 6 O at 1.95 to 2.02 Å.", "relaxation_energy_eV": {"HSE06": 0.88, "DD-r²SCAN": 1.54, "HISS": 1.59}, "phonon_energy_meV": {"HSE06": 37, "DD-r²SCAN": 34, "HISS": 33}, "Huang_Rhys_factor": {"HSE06": 19.0, "DD-r²SCAN": 40.0, "HISS": 42.0}}], "electron_capture": {"reaction": "Zn_Ge(0) + e⁻ → Zn_Ge(-1)", "centre": "neutral", "energy_released_eV": {"HSE06": 3.43, "DD-r²SCAN": 3.59, "HISS": 3.54}, "barrier_rests_on_an_extended_curve_in": "HSE06, DD-r²SCAN and HISS", "Marcus's_barrier_eV": {"HSE06": 1.86, "DD-r²SCAN": 0.52, "HISS": 0.57}, "emitted_light_eV": {"HSE06": 2.55, "DD-r²SCAN": 2.04, "HISS": 1.95}, "its_width_at_0_K_eV": {"HSE06": 0.49, "DD-r²SCAN": 0.57, "HISS": 0.57}, "doubts_on_the_cross_section": "In HSE06 the capture releases over three times its relaxation energy, where one vibration gives far too little, and other routes usually take over. The coupling along the line is very weak, as it is where symmetry forbids it, so other vibrations, or a band just past the edge, may carry the capture.", "direct_multiphonon_cross_section_at_300_K_cm²": {"HSE06": "under 1e-24", "DD-r²SCAN": "under 1e-24", "HISS": "under 1e-24"}, "in_HSE06": {"coupling_eV_per_u½Å": 0.0, "coupling_taken_at": "Zn_Ge(0)", "Sommerfeld_factor_at_300_K": 1.0}}, "hole_capture": {"reaction": "Zn_Ge(-1) + h⁺ → Zn_Ge(0)", "centre": "attractive", "energy_released_eV": {"HSE06": 0.34, "DD-r²SCAN": 1.41, "HISS": 1.5}, "barrier_rests_on_an_extended_curve_in": "HSE06, DD-r²SCAN and HISS", "barrier_on_the_curves_eV": {"HSE06": 0.09, "DD-r²SCAN": 0.03, "HISS": 0.04}, "Marcus's_barrier_eV": {"HSE06": 0.08, "DD-r²SCAN": 0.01, "HISS": 0.0}, "absorbed_light_that_frees_the_carrier_eV": {"HSE06": 1.22, "DD-r²SCAN": 2.96, "HISS": 3.09}, "doubts_on_the_cross_section": "A value over 3.3e-14 cm² passes what s-wave scattering allows at 300 K, so it only shows that the capture is very fast.", "direct_multiphonon_cross_section_at_300_K_cm²": {"HSE06": 7.2e-14, "DD-r²SCAN": 1.1e-12, "HISS": 8e-13}, "its_range_among_the_hybrids_in_decades": 1.2, "in_HSE06": {"coupling_eV_per_u½Å": 0.12, "coupling_taken_at": "Zn_Ge(0)", "Sommerfeld_factor_at_300_K": 14.0, "coefficient_at_300_K_cm³_per_s": 7.5e-07, "cross_section_cm²": {"150 K": 7e-14, "450 K": 7.9e-14}, "its_activation_energy_near_300_K_eV": 0.01}}, "agreement_between_methods": {"the_level_lies": {"in the gap's lower half": "HSE06, DD-r²SCAN and HISS"}, "the_lower_barrier_on_the_curves_is": {"the hole's": "HSE06, DD-r²SCAN and HISS"}, "the_electron's_capture_is": {"inverted": "HSE06, DD-r²SCAN and HISS"}, "the_hole's_capture_is": {"not inverted": "HSE06, DD-r²SCAN and HISS"}, "range_of_λ_among_the_hybrids_as_percent_of_its_mean": 59}, "atoms_in_HSE06": {"orbital_that_takes_the_carrier": "By Löwdin's projections at x = 0.5 and one k-point, which can make like atoms differ, it has 66% on O6 (mostly p), and 5% on the half of the atoms that is furthest from the defect.", "bonds_and_near_distances_that_change_most_Å_from_0_to_-1": ["O6–Zn1 2.089 → 1.954", "O6–Ge1 1.947 → 1.839", "Ge3–O6 1.973 → 1.866", "Ge3–O8 1.825 → 1.924", "O7–Ge1 1.826 → 1.884", "Ge2–O3 1.913 → 1.867"], "columns": "atom | place at x = 0, in Å from the defect's middle | move to x = 1, in Å | moments at x = 0 and 1, in μB | Bader charges likewise", "nearest_atoms": ["Zn1 | 0.00 0.00 0.00 | -0.05 0.05 -0.04 | 0.19 0.21 | 1.55 1.57", "O1 | 0.82 -0.82 -1.55 | 0.01 -0.01 0.00 | 0.13 0.16 | -1.23 -1.22", "O2 | 0.85 -0.85 1.53 | -0.02 0.02 -0.06 | 0.05 0.16 | -1.29 -1.22", "O3 | -0.91 0.91 1.48 | -0.01 0.01 -0.01 | 0.33 0.16 | -1.10 -1.22", "O4 | -1.47 -1.34 -0.04 | -0.01 -0.04 0.01 | 0.07 0.00 | -1.26 -1.30", "O5 | 1.33 1.47 -0.04 | 0.04 0.01 0.01 | 0.07 0.00 | -1.26 -1.30", "O6 | -0.96 0.96 -1.59 | 0.03 -0.03 0.04 | 0.81 0.16 | -0.77 -1.22", "Ge1 | 0.01 -0.01 -2.97 | -0.06 0.06 0.07 | 0.01 0.00 | 2.63 2.64", "Ge2 | -2.27 2.27 1.39 | 0.02 -0.02 0.01 | 0.01 0.00 | 2.63 2.63", "Ge3 | -2.35 2.35 -1.49 | 0.11 -0.11 0.01 | 0.01 0.00 | 2.63 2.63", "O7 | 0.82 -0.82 -4.39 | -0.02 0.02 0.04 | 0.00 0.01 | -1.32 -1.32", "O8 | -3.64 3.64 -1.47 | 0.04 -0.04 0.00 | 0.00 0.00 | -1.33 -1.32"]}, "curves_in_HSE06": {"columns": "x | Q in u½Å | the cell's energy in eV above its own minimum, of Zn_Ge(0) | of Zn_Ge(-1). Brackets mark a point that the curve leaves out, as one charge's electrons are changing their state there or before it, and a dash one that wasn't obtained.", "points": ["-1.90 | -3.96 | 2.593 | –", "-1.40 | -2.92 | 1.401 | –", "-0.93 | -1.93 | 0.606 | –", "-0.47 | -0.99 | 0.155 | (0.902)", "0.00 | 0.00 | 0.000 | 0.560", "0.25 | 0.52 | 0.040 | 0.333", "0.50 | 1.04 | 0.148 | 0.158", "0.75 | 1.56 | (0.261) | 0.042", "1.00 | 2.09 | (0.260) | 0.000", "1.46 | 3.05 | (0.445) | 0.165", "1.87 | 3.91 | (0.895) | 0.622", "2.28 | 4.76 | (1.675) | 1.421", "2.69 | 5.62 | (2.852) | 2.623"]}, "host_crystal": {"primitive_cell_Å": ["0.0000 0.0000 2.8701", "4.4116 0.0000 0.0000", "0.0000 4.4116 0.0000"], "supercell_matrix": [[3, 0, 2], [-3, 2, 0], [-3, 0, 2]], "nearest_image_Å": 12.3, "means_over_directions_in_r²SCAN": {"optical_permittivity": 4.02, "static_permittivity": 13.1, "mean_longitudinal_optical_phonon_meV": 91}, "masses_of_one_band_and_valley_in_HSE06": {"electron": {"density_of_states": 0.27, "harmonic_mean": 0.27}, "hole": {"density_of_states": 1.3, "harmonic_mean": 1.3}}}, "notes_on_the_results": {"notes_with_values_in_HSE06_unless_they_name_another_method": ["This Zn_Ge(0) lies 0.06 eV above the lowest that was found at that charge, and so is metastable. The level between the two charges' lowest states is at 0.40 eV from the valence band's edge.", "At the other charge's structure Zn_Ge(-1) has a lower electronic state than the one whose values are given: by 0.13 eV in DD-r²SCAN (net spin 1 μB) and 0.23 eV in HISS (net spin 1 μB).", "In HSE06, DD-r²SCAN and HISS a second electron changes its orbital between the two states, so a real capture probably passes through an excited state.", "In HISS the carrier changes its orbital on the defect between the minima. The curves keep to one orbital, so barriers beyond that change are less sure.", "In r²SCAN a carrier spread over the cell on relaxing, so there are no values."]}, "run_times": ["HSE06 relaxation and search for lower electronic states in our DFT code, 3 runs (144 atoms): 20 to 35 s each on one H100.", "HSE06 in our DFT code: both charges' relaxations, the points of both curves, and the searches for lower electronic states (144 atoms): 212 s on one H100.", "HSE06 relaxation of the perfect supercell, and band edges in the primitive cell, in our DFT code (144 atoms): 15 s on one H100.", "HSE06 electron–phonon couplings with the band edges in our DFT code (144 atoms): 84 s on one H100.", "DD-r²SCAN in our DFT code: both charges' relaxations, the points of both curves, and the searches for lower electronic states (144 atoms): 332 s on one H100.", "DD-r²SCAN relaxation of the perfect supercell, and band edges in the primitive cell, in our DFT code (144 atoms): 16 s on one H100.", "HISS in our DFT code: both charges' relaxations, the points of both curves, and the searches for lower electronic states (144 atoms): 359 s on one H100.", "HISS relaxation of the perfect supercell, and band edges in the primitive cell, in our DFT code (144 atoms): 26 s on one H100.", "r²SCAN in our DFT code: both charges' relaxations, the points of both curves, and the searches for lower electronic states (144 atoms): 695 s on 32 vCPUs (AMD EPYC 9755).", "r²SCAN relaxation of the perfect supercell, and band edges in the primitive cell, in our DFT code (144 atoms): 33 s on 32 vCPUs (Intel Xeon)."]}